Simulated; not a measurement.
{"formula": "Y2MnO2Se2", "space_group": "P-4m2", "property": "piezoelectric response", "method": {"name": "r²SCAN, from the Berry phases and stresses of strained cells, the Born charges and the vibrations at Γ, at 0 K, with those charges from Berry phases, and with the electronic permittivity in HSE06, in its magnetic order", "program": "dft", "known_error": "In our tests of r²SCAN on three crystals like wurtzite, d₃₃ was 2 to 20% from the measured one, and a soft crystal's coefficients, or those whose electrons' and atoms' parts largely cancel, can be much further off; none of those tests was on a magnet."}, "notes": ["Perturbation theory here doesn't take r²SCAN with spin, so the electronic permittivity, on which k² and g rest in part, is HSE06's. In our tests HSE06's electronic permittivity was 5% below the measured one in MnO, and 7 to 25% below PBEsol+U's in four oxides.", "The coefficients are the independent ones of one domain, in Voigt's notation, with x along a and y in the plane of a and b. e is for a held strain, and d for a free crystal. Both change sign in the inverted crystal.", "The remaining notes are on the crystal's structure and ground state.", "r²SCAN can choose the wrong magnetic order, or give one to a crystal that really has none."], "caution": "The crystal's structure or ground state is in some doubt; see the notes after the results.", "values": {"largest_longitudinal_e_C_per_m2": 0.32, "largest_longitudinal_d_pC_per_N": 6.1, "largest_shear_d_pC_per_N": 15.8, "size_of_hydrostatic_d_pC_per_N": 0.0, "largest_longitudinal_g_mV_m_per_N": 40.9, "largest_thickness_coupling_k2_percent": 0.5, "largest_shear_thickness_coupling_k2_percent": 3.6, "largest_clamped_film_e31f_C_per_m2": 0.49, "largest_harvesting_figure_GPa": 1.5, "e_C_per_m2": {"e15": 0.4, "e31": 0.02}, "d_pC_per_N": {"d15": 15.8, "d31": 0.2}, "elastic_constants_GPa": {"C11": 169, "C12": 43.3, "C13": 43.9, "C33": 110, "C44": 25.4, "C66": 47.9}}, "structure": {"cell": {"a": 3.857, "c": 8.95}, "sites": [["Y", "2g", 0, 0.5, 0.3753], ["Mn", "1a", 0, 0, 0], ["O", "1c", 0.5, 0.5, 0.5], ["O", "1d", 0, 0, 0.5], ["Se", "2g", 0, 0.5, 0.8184]], "relaxed_in": "r²SCAN", "starting_structure": "a guess, made by putting other elements into another crystal's structure, and relaxing or resizing it with learned potentials"}, "ground_state": {"method": "r²SCAN", "program": "dft", "energy_above_hull_meV_per_atom": 17, "magnetic_order": "antiferromagnetic"}, "notes_on_the_results": {"notes": ["The longitudinal e is largest in size along (x, y, z) = (0.82, 0.00, 0.58), at +0.32 C/m². Of that, −0.30 comes from the electrons with the atoms held, and +0.62 from the atoms' shifts.", "A plate's most nearly longitudinal thickness vibration has a coupling k² of up to 0.5%, with the plate's normal along (x, y, z) = (0.70, 0.00, 0.71). Along it, the static permittivity with the cell held is 15.4, and the stiffness against stretching is 117 GPa. A shear thickness vibration's k² is up to 3.6%, with the normal along a. Its motion is along (x, y, z) = (0.00, 0.00, 1.00), with an e of 0.40 C/m² in size and a stiffness at zero field of 25.4 GPa. The static permittivity along that normal is 19.3.", "In a film that its substrate holds in the plane, the transverse coefficient e₃₁,f, which is the charge on its faces for a stretch in the plane, is up to 0.49 C/m² in size, with the film's normal along (x, y, z) = (0.26, 0.84, 0.48). With that normal, e₃₁,f is +0.49 C/m² for a stretch along (x, y, z) = (0.31, −0.55, 0.78), against +0.01 for one across that. Of the +0.49, −0.34 comes from the electrons with the atoms held, and +0.83 from the atoms' shifts, to which the vibration at 194 cm⁻¹ (57% Mn and 43% Se, by kinetic energy) gives +0.46. The harvesting figure e₃₁,f²/ε is up to 1.5 GPa, with the normal along (x, y, z) = (0.21, 0.81, 0.55), where e₃₁,f is 0.48 C/m² in size and the film's relative permittivity is 17.2.", "In size, the largest longitudinal d is 6.1 pC/N, along (x, y, z) = (0.82, 0.00, 0.58). The largest voltage coefficient g of a plate with electrodes on its faces, which is d over the free crystal's permittivity, both along its normal, is 40.9 mV m/N, along (x, y, z) = (0.76, 0.00, 0.65). The largest shear coefficient of any cut is 15.8 pC/N in size, with the field along a, and the shear in a plane that contains the field. The crystal isn't polar, so an equal pressure on all sides gives no polarisation.", "For comparison, the crystal was relaxed again and calculated wholly in PBEsol, with a U of 3.9 eV on Mn. Its volume there is 1.1% smaller. Its gap on the k-mesh is then 2.25 eV. That gives a largest longitudinal e of 0.30 C/m² and d of 5.8 pC/N. That relaxation, and any run in PBEsol with phonons or Berry phases, count in this record's times, but not in its values.", "The remaining notes are on the crystal's structure and ground state.", "Learned potentials relaxed some other structures of this formula and put them higher, and DFT didn't calculate them, so one may still be lower.", "Without a U, the gap in r²SCAN of a compound with moments on an open d shell can be several times too narrow."]}, "run_times": {"this_property": ["r²SCAN finite-difference Γ-point phonons with their ground state (14 atoms, 75 k-points, spin-polarised): 5.9 min on 16 vCPUs (Intel Xeon).", "r²SCAN single point with Berry-phase polarisation, 15 runs (14 atoms, spin-polarised): from 16 s (5×5×5 k-mesh) to 93 s (6×6×6 k-mesh) on 16 vCPUs, summing to 11 min.", "r²SCAN single point with Berry-phase polarisation, 3 runs (14 atoms, 5×5×5 k-mesh, spin-polarised): 68 to 92 s each on 4 vCPUs (Intel Xeon), summing to 4.2 min.", "HSE06 single point (14 atoms, 25 k-points, spin-polarised): 20 s on 16 vCPUs (AMD EPYC).", "HSE06 DFPT permittivity and Born charges with their ground state (14 atoms, 25 k-points, further k-points of its own for the field's response, spin-polarised): 9.0 min on 32 vCPUs (Intel Xeon).", "PBEsol+U single point, 2 runs (14 atoms, spin-polarised): 21 s (36 k-points) and 34 s (147 k-points) on 4 vCPUs (Intel Xeon).", "PBEsol+U relaxation (14 atoms, 36 k-points, spin-polarised, 6 steps): 37 s on 4 vCPUs (Intel Xeon).", "PBEsol+U single point with band energies (14 atoms, 147 k-points, bands at 50 k-points, spin-polarised): 26 s on 16 vCPUs (Intel Xeon).", "PBEsol+U single point with band energies (14 atoms, 147 k-points, bands at 16 k-points, spin-polarised): 37 s on 4 vCPUs (Intel Xeon).", "PBEsol+U DFPT Γ-point phonons, permittivity and Born charges with their ground state (14 atoms, 75 k-points, further k-points of its own for the field's response, spin-polarised): 2.3 min on 16 vCPUs (Intel Xeon).", "PBEsol+U single point with Berry-phase polarisation, 5 runs (14 atoms, 5×5×5 k-mesh, spin-polarised): 40 to 78 s each on 4 vCPUs (Intel Xeon), summing to 5.1 min.", "Together these used 11 vCPU-hours."]}}